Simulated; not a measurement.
{"formula": "Sr2InNbO6", "space_group": "P2_1/c", "property": "the electronic and static permittivities, Born charges and optical vibrations at Γ", "method": {"name": "the dielectric response, starting from the crystal as relaxed in r²SCAN0", "program": "our DFT code", "run_in": "r²SCAN0", "by_quantity": ["birefringence: r²SCAN0, of the electrons alone, at long wavelengths; in size", "refractive index: r²SCAN0, of the electrons alone, at long wavelengths"], "in_general": "Perturbation theory gives the electronic permittivity and, except in most magnets, the Born charges. Where it can't take the ground state's functional, another stands in. Harmonic vibrations give the ions' part. Against measurements, r²SCAN's electronic permittivity was typically 5% off (HSE06's 2%), at worst 31% high or 66% low, and the top frequency 3%. Across 120 crystals, r²SCAN's static permittivity was typically 4% off below 20, and 21% above. Our DFT code gives the electrons' response and force constants. A repeat uses VASP. Our own scripts take slopes where runs give only forces or Berry phases, impose symmetry and sum rules, find the modes, and apply Gonze and Lee's formulas.", "caveats": ["Our DFT code calculated the response to a field and the vibrations at Γ by perturbation theory in r²SCAN0, for the relaxed crystal. The force constants come from a coarser k-mesh than usual, and are corrected by the change that r²SCAN shows between the two. The field's k-mesh was a little too coarse. So the response is corrected by two thirds of the change that r²SCAN shows from that mesh to a converged one, since HSE06's electronic permittivity changed by about that share in our tests.", "Those differ slightly, which adds to the error of any difference between the runs, and can by itself fail a check."]}, "values": {"electronic_permittivity": 3.9, "static_permittivity": 23.6, "refractive_index": 1.976, "birefringence": 0.006, "lowest_optical_vibration_at_Γ_in_cm⁻¹": 95, "highest_vibration_at_Γ_without_the_longitudinal_shift_in_cm⁻¹": 836, "highest_vibration_at_Γ_with_the_longitudinal_shift_in_cm⁻¹": 836}, "structure": {"cell": {"a": 5.703, "b": 5.728, "c": 9.886, "beta": 125.31}, "sites": [["Sr", "4e", 0.2444, 0.0277, 0.7497], ["In", "2a", 0, 0, 0], ["Nb", "2d", 0.5, 0, 0.5], ["O", "4e", 0.194, 0.2076, 0.4659], ["O", "4e", 0.2578, 0.7274, 0.4639], ["O", "4e", 0.3275, 0.0149, 0.2605]], "relaxed_in": "r²SCAN0", "starting_structure": "a measured one from the Crystallography Open Database"}, "notes_on_the_results": {"notes": ["Our DFT code calculated the response to a field and the vibrations at Γ by perturbation theory in r²SCAN0, for the relaxed crystal. The force constants come from a coarser k-mesh than usual, and are corrected by the change that r²SCAN shows between the two. The field's k-mesh was a little too coarse. So the response is corrected by two thirds of the change that r²SCAN shows from that mesh to a converged one, since HSE06's electronic permittivity changed by about that share in our tests. Uncorrected, its mean is 3.87.", "Electronic permittivity ε∞, with the ions held: 3.90 along b, and from 3.89 to 3.92 in the plane of a and c, with a mean of 3.90. Well below the gap and above the vibrations, the mean gives a refractive index of 1.976, and the birefringence is 0.006.", "Born charges in e, as means over directions: Sr +2.49, In +4.01, Nb +6.67, O1 −2.60 (principal values −4.14, −1.86 and −1.81), O2 −2.61 (principal values −4.18, −1.84 and −1.81), O3 −2.61 (principal values −4.16, −1.91 and −1.76).", "Static permittivity, with the ions free and the cell held: 25.1 along b, and from 21.3 to 24.4 in the plane of a and c, with a mean of 23.6. Of the 19.7 that the ions add to the mean, 2.39 comes from the vibration at 218 cm⁻¹ (kinetic energy 54% O and 43% In), 1.83 from that at 140 cm⁻¹ (54% Sr, 20% In and 17% O) and 1.82 from that at 145 cm⁻¹ (61% Sr, 17% O and 13% In). The lowest vibration that adds 0.1 or more is at 98 cm⁻¹ (85% Sr), and adds 0.31. The polar vibrations' mean frequency, weighted by what each adds and taken over inverse squares, is 185 cm⁻¹.", "Optical vibrations at Γ, without the longitudinal shift, run from 95 to 836 cm⁻¹, and number 57. The lowest one's kinetic energy is 68% Sr, 12% O, 10% Nb and 10% In, and the highest one's 100% O. With the field that a long polar wave brings, the polar vibrations reach 763 cm⁻¹ at most, so the highest frequency is still the 836 of one that isn't polar."]}, "run_times": {"this_calculation": ["Our DFT code, r²SCAN0 DFPT Γ-point phonons with their ground state (20 atoms, 18 k-points): 24 min on 16 vCPUs (AMD EPYC).", "Our DFT code, r²SCAN DFPT Γ-point phonons with their ground state, 2 runs (20 atoms): 15 s (18 k-points) and 22 s (36 k-points) on 16 vCPUs (AMD EPYC).", "Our DFT code, r²SCAN0 single point (20 atoms, 12 k-points): 8 s on 16 vCPUs (AMD EPYC).", "Our DFT code, r²SCAN0 DFPT permittivity and Born charges with their ground state (20 atoms, 12 k-points): 5.3 min on 16 vCPUs (Intel Xeon).", "Our DFT code, r²SCAN DFPT permittivity and Born charges with their ground state (20 atoms, 12 k-points): 41 s on 16 vCPUs (AMD EPYC).", "Our DFT code, r²SCAN DFPT permittivity and Born charges with their ground state (20 atoms, 36 k-points, further k-points of its own for the field's response): 14 s on 16 vCPUs (AMD EPYC).", "Together these used 8.3 vCPU-hours."]}}